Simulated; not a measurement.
{"subject": "A step of wet etching: the B–O bond of [B(OH)₃–OSiH₃]⁻, attacked in water by H₃O⁺ (hydrolysis), with 3 further water molecules", "context": "The cluster is a free molecule that stands for one site of borosilicate glass, with no lattice to hold it. The etchant is met in acid baths. Clusters and etchants are crossed systematically, so this needn't be a workable etch, and one step's rate isn't a film's etch rate.", "cluster_smiles": "O[B-:1](O)(O)[O:2][SiH3]", "etchant_smiles": "[OH3+:3]", "numbered_atoms": "1 is the centre, 2 leaves it, and 3 or an atom like it attacks. Protons on N, O, S and halogens are free to move, so the names are of the starting forms.", "total_charge": 0, "method": {"search": "A learned potential (OrbMol-v2), with a correction for the solvent that we fitted to DFT, searched at random for the complexes, intermediates and saddles, with protons passing directly or by way of the other molecules. It kept only paths on which the named etchant breaks the named bond, though a water may bind the centre too, and which leave the cluster's other bonds whole. So an attack by another of the molecules, on another bond or on a capping group may be faster. Most of that search ran on a quicker network that we taught to copy the potential, which then refined the lowest. All structures are closed shells, so no path by way of radicals, or of the solid's own electrons and holes, was searched.", "structures_and_vibrations": "B3LYP-D4 in PySCF, in a C-PCM continuum of water with SMD's radii (but at least 2 Å for metals), then converged the lowest candidates, followed each saddle downhill to both its ends by relaxations in short steps, and gave the vibrations, by differences of its forces. Its basis is def2-SVP on H to F, and def2-TZVP on heavier atoms without the main groups' f functions, with diffuse functions on N, chalcogens and halogens. Every structure, vibration and energy here is from DFT or beyond. ", "energies": "Final energies are single points by PySCF, in the def2-TZVPD basis with density fitting, in SMD's continuum of water at 25 °C, with SMD18's radii for Br and I and at least 2 Å for each metal. Elements past Kr have def2's scalar-relativistic core potentials, and there is no other relativity, no spin–orbit coupling and no counterpoise correction. The second continuum is C-PCM, with 1.2 times the van der Waals radii (1.32 Å for H, and at least 2.4 Å for metals) and no surface tensions. The values in a vacuum are on the same structures. There most ions with two or more negative charges don't bind their last electrons, which only the basis holds in. CCSD(T) is a composite estimate of its basis limit in a vacuum, with ωB97M-V's solvation energy added: Hartree–Fock in quadruple zeta, MP2's correlation extrapolated from triple and quadruple zeta (both by PySCF), and Psi4's DLPNO-CCSD(T) less its local MP2 in triple zeta, with its normal cut-offs, but for a tight one on pairs and looser ones on triples. The bases are jun-cc-pV(n+d)Z for H, B to F and Al to Cl, cc-pwCVnZ for the d block, and aug-cc-pwCVnZ less its highest diffuse shell for the heavier p block, with core potentials from Cu on. The d block's outer cores and the heavier p block's d shells are correlated, and other cores are frozen. On 14 small reactions of ours, the local approximation was 0.014 eV (0.6% of their mean size) from canonical CCSD(T) on average, and at most 0.04 eV (3%), and bound every complex a little too weakly.", "charges_and_bond_orders": "Charges, Wiberg's bond orders (both in intrinsic atomic orbitals) and frontier levels are ωB97M-V's in SMD. Atoms are numbered by their lines in that point's own structure, and angles are in degrees.", "free_energies": "A free energy adds to each method's energy the zero-point and thermal terms of a rigid rotor and harmonic oscillator, with Grimme's free-rotor entropy for soft modes, at 1 mol/L. Each state is the lowest arrangement that was found for it, with no symmetry number or entropy of conformers, so values are for one bond. Changes of conformer and of hydrogen bonds, the moves of protons away from an intermediate's centre or within the reactants' and products' complexes, and a metal's uptake of water are all taken to be fast.", "barriers_and_rates": "The barrier is the largest rise in free energy along the path, from the separate reactants, their complex, or any intermediate that is reached before that rise's top. B3LYP-D4, with estimated thermal terms, judges which minima off the path are so reached. But where such a minimum seemed deep enough to raise the barrier, and its way in lay within about 30 kJ/mol of that top, ωB97M-V at 25 °C settles it for all methods. Every method's barrier is along the path that is lowest by ωB97M-V, which needn't be its own lowest. Rates are Eyring's, with no tunnelling or recrossing. The continuum is that of pure water at 25 °C at every temperature, which is a rough stand-in for a hot or concentrated bath, and its own entropy is counted in the energy. Bringing molecules together costs a gas's entropy here, so a barrier from the separate reactants probably grows too fast with temperature, by roughly 15 kJ/mol in 100 K, and these rates give no reliable activation energy."}, "known_errors": "These calculations missed their check against measurements, in every method. On 31 measured rates of molecules in water, ωB97M-V's barriers are 13 kJ/mol (17%) off on average, which is over a hundredfold in rate. It orders 49 of 53 clearly different pairs of molecules' rates rightly, but its differences are about as far off as the measured ones are large. Against 19 etch rates of Si, Ge and their compounds, each taken as one site's barrier, it's 27 kJ/mol (30%) off, and orders only 16 of 21 clear pairs rightly, so it doesn't predict selectivities. Its 22 activation energies are 30 kJ/mol (51%) too low on average. No molecule tested an oxidation, fluoride's attack on Si, or any bond of Si or Ge but Si–O, and nothing tested HfO₂, ZrO₂, a low-k film or any III–V compound but AlN. For four reactions of fluoroborates, ωB97M-V's barriers are 16 kJ/mol (17%) off on average. Water's own path also runs in such a bath, so a barrier above water's doesn't mean that this etchant slows the step. In our own tests, three new searches in place of the one, with an earlier and less thorough way of following them up, moved 102 barriers by 4 kJ/mol (6%) on average, 13 of them by over 10, and by at most 26. Converging and vibrating the structures again in a triple-zeta basis on every atom moved 21 smaller cases' barriers by 1.2 kJ/mol (1.4%) on average, and by at most 4. The forces leave out the grid's response. Adding it, on a finer grid, moved 34 structures' free energies by 0.3 kJ/mol on average (0.4% of a typical barrier), and by at most 3.", "separate_reactants": {"about": "The zero of every level is the cluster alone at 1 mol/L, and the etchant together with its waters at 1 mol/L, each in the continuum.", "cluster": {"centre": "B2", "centre's_charge": 0.88, "centre's_neighbours": [{"atoms": "B2–O5", "group": "O(Si), which leaves", "length_ang": 1.493, "bond_order": 0.72, "charge": -0.94, "hydrogen_bonds_accepted": 0}, {"atoms": "B2–O1", "group": "OH", "length_ang": 1.477, "bond_order": 0.78, "charge": -0.85, "hydrogen_bonds_accepted": 0, "angle_from_the_leaving_atom": 109}, {"atoms": "B2–O3", "group": "OH", "length_ang": 1.475, "bond_order": 0.77, "charge": -0.84, "hydrogen_bonds_accepted": 0, "angle_from_the_leaving_atom": 107}, {"atoms": "B2–O4", "group": "OH", "length_ang": 1.473, "bond_order": 0.78, "charge": -0.85, "hydrogen_bonds_accepted": 0, "angle_from_the_leaving_atom": 112}], "highest_filled_eV": -9.996, "lowest_empty_eV": 0.833}, "etchant_with_its_waters": {"molecules": "H₃O⁺ + 3 H₂O", "highest_filled_eV": -12.24, "imaginary_modes_counted_as_real_per_cm": ["30i"]}}, "mechanism": "dissociative: the bond breaks before the new group binds", "lowest_path_found": [{"point": "the reactants' complex", "molecules": "BSiH₇O₄ + 4 H₂O", "free_energy_at_25_C_kJ_per_mol": {"ωB97M-V": -20.5, "PBE0-D3(BJ)": -25.2, "r²SCAN-D4": -25.9, "LC-ωPBE-D3(BJ)": -17.3, "CCSD(T)": -21.8, "ωB97M-V in C-PCM": -47.0}, "energy_without_thermal_terms_by_ωB97M-V_kJ_per_mol": -88.3, "centre": "B2", "centre's_charge": 0.89, "centre's_neighbours": [{"atoms": "B2–O5", "group": "O(Si), which leaves", "length_ang": 1.44, "bond_order": 0.81, "charge": -0.91, "hydrogen_bonds_accepted": 0}, {"atoms": "B2–O1", "group": "OH", "length_ang": 1.453, "bond_order": 0.82, "charge": -0.75, "hydrogen_bonds_accepted": 1, "angle_from_the_leaving_atom": 111}, {"atoms": "B2–O3", "group": "OH", "length_ang": 1.452, "bond_order": 0.82, "charge": -0.76, "hydrogen_bonds_accepted": 1, "angle_from_the_leaving_atom": 110}, {"atoms": "B2–O4", "group": "OH₂", "length_ang": 1.573, "bond_order": 0.58, "charge": -0.63, "hydrogen_bonds_accepted": 0, "angle_from_the_leaving_atom": 107}]}, {"point": "saddle 1", "what": "Between the two ends of its descents, B2–O5 breaks.", "unstable_mode_per_cm": "199i", "that_mode_mostly_changes": ["B2–O5"], "free_energy_at_25_C_kJ_per_mol": {"ωB97M-V": 2.6, "PBE0-D3(BJ)": -0.5, "r²SCAN-D4": -1.5, "LC-ωPBE-D3(BJ)": 10.2, "CCSD(T)": 2.7, "ωB97M-V in C-PCM": -26.9}, "energy_without_thermal_terms_by_ωB97M-V_kJ_per_mol": -65.1, "centre": "B2", "centre's_charge": 0.92, "centre's_neighbours": [{"atoms": "B2–O5", "group": "OH(Si), which leaves", "length_ang": 1.876, "bond_order": 0.33, "charge": -0.82, "hydrogen_bonds_accepted": 0}, {"atoms": "B2–O1", "group": "OH", "length_ang": 1.411, "bond_order": 0.88, "charge": -0.73, "hydrogen_bonds_accepted": 1, "angle_from_the_leaving_atom": 103}, {"atoms": "B2–O3", "group": "OH", "length_ang": 1.41, "bond_order": 0.89, "charge": -0.74, "hydrogen_bonds_accepted": 1, "angle_from_the_leaving_atom": 102}, {"atoms": "B2–O4", "group": "OH", "length_ang": 1.407, "bond_order": 0.92, "charge": -0.77, "hydrogen_bonds_accepted": 0, "angle_from_the_leaving_atom": 100}]}, {"point": "intermediate 1", "what": "an intermediate with the bond broken and nothing in its place", "molecules": "BH₃O₃ + SiH₄O + 4 H₂O", "free_energy_at_25_C_kJ_per_mol": {"ωB97M-V": -36.1, "PBE0-D3(BJ)": -42.6, "r²SCAN-D4": -40.9, "LC-ωPBE-D3(BJ)": -28.5, "CCSD(T)": -39.1, "ωB97M-V in C-PCM": -62.3}, "energy_without_thermal_terms_by_ωB97M-V_kJ_per_mol": -104.4, "centre": "B2", "centre's_charge": 0.96, "centre's_neighbours": [{"atoms": "B2–O5", "group": "OH(Si), which leaves", "length_ang": 4.109, "bond_order": 0, "charge": -0.9, "hydrogen_bonds_accepted": 1}, {"atoms": "B2–O1", "group": "OH", "length_ang": 1.372, "bond_order": 0.99, "charge": -0.75, "hydrogen_bonds_accepted": 1, "angle_from_the_leaving_atom": 79}, {"atoms": "B2–O3", "group": "OH", "length_ang": 1.379, "bond_order": 0.98, "charge": -0.75, "hydrogen_bonds_accepted": 0, "angle_from_the_leaving_atom": 130}, {"atoms": "B2–O4", "group": "OH", "length_ang": 1.366, "bond_order": 1.02, "charge": -0.77, "hydrogen_bonds_accepted": 0, "angle_from_the_leaving_atom": 66}]}, {"point": "saddle 2", "what": "Between the two ends of its descents, B2–O9 forms.", "unstable_mode_per_cm": "235i", "that_mode_mostly_changes": ["B2–O9"], "free_energy_at_25_C_kJ_per_mol": {"ωB97M-V": -3.5, "PBE0-D3(BJ)": -5.6, "r²SCAN-D4": -6.1, "LC-ωPBE-D3(BJ)": 4.1, "CCSD(T)": -3.8, "ωB97M-V in C-PCM": -28.1}, "energy_without_thermal_terms_by_ωB97M-V_kJ_per_mol": -69.1, "centre": "B2", "centre's_charge": 0.94, "centre's_neighbours": [{"atoms": "B2–O5", "group": "OH(Si), which leaves", "length_ang": 3.786, "bond_order": 0, "charge": -0.91, "hydrogen_bonds_accepted": 1}, {"atoms": "B2–O1", "group": "OH", "length_ang": 1.392, "bond_order": 0.95, "charge": -0.77, "hydrogen_bonds_accepted": 0, "angle_from_the_leaving_atom": 143}, {"atoms": "B2–O3", "group": "OH", "length_ang": 1.404, "bond_order": 0.9, "charge": -0.74, "hydrogen_bonds_accepted": 1, "angle_from_the_leaving_atom": 71}, {"atoms": "B2–O4", "group": "OH", "length_ang": 1.402, "bond_order": 0.91, "charge": -0.74, "hydrogen_bonds_accepted": 1, "angle_from_the_leaving_atom": 83}, {"atoms": "B2–O9", "group": "OH₂", "length_ang": 2.02, "bond_order": 0.27, "charge": -0.72, "hydrogen_bonds_accepted": 0, "angle_from_the_leaving_atom": 45}]}, {"point": "the products' complex", "molecules": "BH₅O₄ + SiH₄O + 3 H₂O", "free_energy_at_25_C_kJ_per_mol": {"ωB97M-V": -6.4, "PBE0-D3(BJ)": -12.7, "r²SCAN-D4": -12.4, "LC-ωPBE-D3(BJ)": -4.2, "CCSD(T)": -7.2, "ωB97M-V in C-PCM": -26.1}, "energy_without_thermal_terms_by_ωB97M-V_kJ_per_mol": -75.8, "centre": "B2", "centre's_charge": 0.91, "centre's_neighbours": [{"atoms": "B2–O5", "group": "OH(Si), which leaves", "length_ang": 3.522, "bond_order": 0, "charge": -0.9, "hydrogen_bonds_accepted": 1}, {"atoms": "B2–O1", "group": "OH", "length_ang": 1.431, "bond_order": 0.87, "charge": -0.8, "hydrogen_bonds_accepted": 0}, {"atoms": "B2–O3", "group": "OH", "length_ang": 1.445, "bond_order": 0.83, "charge": -0.76, "hydrogen_bonds_accepted": 1}, {"atoms": "B2–O4", "group": "OH", "length_ang": 1.449, "bond_order": 0.81, "charge": -0.77, "hydrogen_bonds_accepted": 1}, {"atoms": "B2–O9", "group": "OH₂", "length_ang": 1.62, "bond_order": 0.53, "charge": -0.64, "hydrogen_bonds_accepted": 0}]}], "barrier": {"at_25_C_kJ_per_mol": {"ωB97M-V": 32.6, "PBE0-D3(BJ)": 36.9, "r²SCAN-D4": 34.8, "LC-ωPBE-D3(BJ)": 32.6, "CCSD(T)": 35.3, "ωB97M-V in C-PCM": 36.2}, "range_over_the_methods_kJ_per_mol": 4.3, "that_range_as_percent_of_ωB97M-V's_barrier": 13, "by_ωB97M-V_it_runs": "from intermediate 1 to saddle 2", "its_parts_by_ωB97M-V_kJ_per_mol": {"energy_in_a_vacuum": 43.5, "the_continuum": -8.2, "zero_point_energy": -3.3, "thermal_enthalpy": -0.5, "minus_T_times_entropy": 1.1}, "the_same_rise_by_the_structures'_B3LYP-D4_kJ_per_mol": 37.9}, "rates": [{"celsius": 25, "barrier_by_ωB97M-V_kJ_per_mol": 32.6, "log10_of_the_rate_per_second_with_1_mol_per_L_of_etchant": {"ωB97M-V": 7.1, "PBE0-D3(BJ)": 6.3, "r²SCAN-D4": 6.7, "LC-ωPBE-D3(BJ)": 7.1, "CCSD(T)": 6.6, "ωB97M-V in C-PCM": 6.5}}, {"celsius": 80, "barrier_by_ωB97M-V_kJ_per_mol": 32.9, "log10_of_the_rate_per_second_with_1_mol_per_L_of_etchant": {"ωB97M-V": 8.0, "PBE0-D3(BJ)": 7.4, "r²SCAN-D4": 7.7, "LC-ωPBE-D3(BJ)": 8.0, "CCSD(T)": 7.6, "ωB97M-V in C-PCM": 7.4}}, {"celsius": 160, "barrier_by_ωB97M-V_kJ_per_mol": 33.3, "log10_of_the_rate_per_second_with_1_mol_per_L_of_etchant": {"ωB97M-V": 8.9, "PBE0-D3(BJ)": 8.4, "r²SCAN-D4": 8.7, "LC-ωPBE-D3(BJ)": 8.6, "CCSD(T)": 8.6, "ωB97M-V in C-PCM": 8.4}}], "net_reaction": {"about": "That bond's reaction with the neutral reagent, between separate molecules in the continuum with no explicit water, each at 1 mol/L but for water, which is pure. Against eight measured equilibria, ωB97M-V's net reactions are 28 kJ/mol (109%) too favourable for the four in which HF replaces a borate's OH, and 6 (47%) off on average for the rest.", "smiles": "O + O[B-](O)(O)O[SiH3] >> O[B-](O)(O)O + O[SiH3]", "free_energy_at_25_C_kJ_per_mol": {"ωB97M-V": 7.0, "PBE0-D3(BJ)": 5.8, "r²SCAN-D4": 7.7, "LC-ωPBE-D3(BJ)": 6.3, "CCSD(T)": 7.4, "ωB97M-V in C-PCM": 11.4}, "energy_without_thermal_terms_by_ωB97M-V_kJ_per_mol": 20.9}, "starts_in_the_search": 10089, "series": ["B⁻–OSiH₃, with OH or F on the centre, in which what changes is the number of F groups on the centre", "[B(OH)₃–OSiH₃]⁻ with each etchant"], "structures_ang": {"the separate cluster": ["O 1.866 -0.916 0.755", "B 0.520 -0.709 0.184", "O 0.493 -0.813 -1.287", "O -0.373 -1.738 0.744", "O 0.063 0.669 0.531", "Si -1.081 1.557 -0.217", "H 2.458 -0.204 0.475", "H 0.748 -1.704 -1.563", "H -0.319 -1.740 1.709", "H -2.317 0.776 -0.502", "H -0.611 2.137 -1.506", "H -1.446 2.687 0.677"], "the reactants' complex": ["O -1.788 -0.264 -0.701", "B -0.344 -0.106 -0.732", "O 0.234 -0.070 -2.063", "O 0.268 -1.362 -0.010", "O 0.060 1.053 0.023", "Si -0.620 2.539 0.105", "O 2.913 0.323 -2.157", "O -2.948 -0.345 1.747", "O -0.624 -1.558 2.441", "O 2.884 -1.311 0.011", "H -2.104 -0.963 -1.291", "H -0.038 -0.821 -2.611", "H -0.064 -1.471 0.942", "H -1.851 2.536 0.940", "H 0.371 3.450 0.729", "H -0.974 3.058 -1.242", "H 1.924 0.247 -2.181", "H 3.219 -0.871 0.808", "H 3.093 1.260 -1.985", "H -3.029 0.570 2.057", "H -2.589 -0.273 0.824", "H -0.803 -2.470 2.718", "H -1.515 -1.134 2.333", "H 1.281 -1.346 0.025", "H 3.045 -0.671 -0.731"], "saddle 1": ["O -0.805 -1.616 -0.029", "B -0.474 -1.178 1.271", "O -1.417 -0.259 1.777", "O 0.111 -2.152 2.101", "O 1.014 -0.073 0.988", "Si 2.583 -0.639 1.070", "O -2.217 1.778 0.043", "O 0.557 1.268 -2.881", "O 0.519 2.123 -0.254", "O -1.710 -0.037 -2.060", "H -0.256 -2.357 -0.323", "H -1.227 0.024 2.682", "H 0.197 -1.871 3.023", "H 3.459 0.410 0.498", "H 2.948 -0.891 2.482", "H 2.711 -1.888 0.286", "H -2.316 -0.535 -2.630", "H -2.024 1.095 0.725", "H -2.245 1.255 -0.786", "H -0.253 0.729 -2.709", "H 1.257 0.621 -3.059", "H 0.634 1.889 -1.208", "H 0.826 0.806 0.492", "H -0.461 2.167 -0.139", "H -1.410 -0.670 -1.360"], "intermediate 1": ["O -1.884 -0.476 0.747", "B -1.122 -0.927 1.795", "O -1.491 -0.457 3.038", "O -0.064 -1.786 1.696", "O 1.809 0.359 -0.782", "Si 2.163 1.089 0.665", "O -1.365 -1.273 -1.774", "O 1.015 -2.250 -0.774", "O -0.302 1.303 -2.125", "O -1.774 2.205 -0.033", "H -1.670 -0.840 -0.155", "H -0.913 -0.780 3.744", "H 0.240 -2.019 0.786", "H 2.843 2.392 0.447", "H 0.934 1.324 1.462", "H 3.070 0.168 1.385", "H -0.545 -1.785 -1.602", "H 1.075 0.749 -1.335", "H -1.038 -0.403 -2.087", "H 1.692 -2.926 -0.926", "H 1.466 -1.373 -0.835", "H -0.213 1.924 -2.863", "H -0.845 1.760 -1.430", "H -1.852 1.310 0.367", "H -1.228 2.709 0.590"], "saddle 2": ["O -2.549 0.468 1.460", "B -1.896 0.015 0.317", "O -1.199 0.959 -0.453", "O -2.465 -1.055 -0.388", "O 1.347 -1.516 -0.896", "Si 2.484 -0.383 -1.303", "O -0.805 -2.088 -2.335", "O 0.624 2.617 0.772", "O -0.379 -0.984 1.201", "O 0.906 0.827 2.813", "H -2.153 1.274 1.821", "H -0.870 0.596 -1.289", "H 0.882 1.553 2.140", "H 1.850 0.794 -1.949", "H 3.145 0.025 -0.043", "H 3.495 -0.949 -2.233", "H 0.604 -1.727 -1.533", "H -1.475 -1.753 -1.692", "H 0.284 -1.212 0.508", "H 0.177 3.446 1.000", "H -0.053 2.081 0.293", "H -2.961 -1.666 0.177", "H 0.100 -0.378 1.821", "H 1.846 0.621 2.930", "H -0.939 -1.564 -3.139"], "the products' complex": ["O -0.578 -1.197 -2.637", "B 0.271 -0.639 -1.630", "O 1.567 -0.244 -2.129", "O 0.401 -1.498 -0.470", "O 0.868 1.680 0.952", "Si 0.373 1.325 2.496", "O -2.895 0.239 -0.367", "O 3.100 0.840 -0.161", "O -0.446 0.736 -1.161", "O -1.885 -1.902 0.944", "H -1.398 -1.554 -2.269", "H 1.502 0.333 -2.904", "H 1.087 -1.187 0.138", "H -1.086 1.568 2.532", "H 1.056 2.199 3.483", "H 0.663 -0.093 2.827", "H 1.778 1.386 0.641", "H -2.669 -0.560 0.177", "H -3.220 0.899 0.264", "H 2.626 0.404 -0.918", "H 3.560 0.122 0.301", "H 0.015 1.145 -0.373", "H -1.408 0.594 -0.879", "H -1.031 -1.829 0.442", "H -2.250 -2.767 0.704"]}, "run_times": ["search by a learned potential (OrbMol-v2) plus a model of solvation (25 atoms): 595 s on 32 vCPUs (AMD EPYC).", "convergence of saddles, with the descents to their ends, by B3LYP-D4 in C-PCM water, in PySCF, 2 runs (25 atoms): 568 to 712 s each on 8 vCPUs (AMD EPYC, Intel Xeon).", "relaxation of the lowest candidates by B3LYP-D4 in C-PCM water, in PySCF, 3 runs (25 atoms): 378 to 424 s each on 8 vCPUs (AMD EPYC, Intel Xeon).", "vibrations by B3LYP-D4 in C-PCM water, in PySCF, 5 runs (25 atoms): 553 to 718 s each on 16 vCPUs (AMD EPYC, Intel Xeon).", "search by a learned potential (OrbMol-v2) plus a model of solvation, 2 runs (12 to 13 atoms): 84 to 310 s each on 16 vCPUs (AMD EPYC, Intel Xeon).", "relaxation of the lowest candidates by B3LYP-D4 in C-PCM water, in PySCF, 5 runs (3 to 13 atoms): 17 to 126 s each on 4 vCPUs (AMD EPYC, Intel Xeon).", "vibrations by B3LYP-D4 in C-PCM water, in PySCF, 5 runs (3 to 13 atoms): 7 to 203 s each on 4 vCPUs (AMD EPYC, Intel Xeon).", "search by a learned potential (OrbMol-v2) plus a model of solvation, 3 runs (3 to 9 atoms): 10 to 204 s each on 4 vCPUs (AMD EPYC).", "def2-TZVPD single points in PySCF, in four functionals in SMD water, and in ωB97M-V also in C-PCM and a vacuum, 10 runs (3 to 25 atoms): 18 to 916 s each on 4 vCPUs (AMD EPYC)."]}